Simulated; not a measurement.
{"formula": "Zr10In3Bi3", "space_group": "P-62m", "property": "optical response and colour of a metal", "method": {"name": "r²SCAN", "program": "dft", "known_error": "In our tests on 21 metals, its reflectance near 633 nm missed the measured one by 4 percentage points in the median, but by 19 to 28 in copper, TiN and AuAl₂, and in an earlier test by 38 in VN."}, "notes": ["The spectrum is that of independent particles, without local fields or spin–orbit coupling. The free electrons' damping isn't calculated, but taken as 0.1 eV. The transitions between bands are smeared by 0.1 eV, and their lifetimes, which would smooth peaks and dips, are left out.", "A reflectance is a flat surface's at normal incidence, and the colour is that of its mirror reflection in daylight. They and ε are means over polarisations. The film is free-standing and has that mean ε, and the sunlight is AM1.5G. The sphere is far smaller than the wavelength, and a value for a range is a mean over photon energy.", "The lowest plasmon is taken as the first energy at which ε₁ rises through zero with an ε₂ under 2, or under 5 if that zero is sharp. The strongest peak of energy loss can lie far higher. Over 8 eV ε₁ often grazes zero, so the plasmon can be many eV wide, and another zero could have counted. Its energy hasn't been tested against measurement."], "structure": {"cell": {"a": 8.601, "c": 5.828}, "sites": [["Zr", "3f", 0.2489, 0, 0], ["Zr", "3g", 0.7579, 0, 0.5], ["Zr", "4h", "1/3", "2/3", 0.2453], ["In", "3f", 0.6115, 0, 0], ["Bi", "3g", 0.3947, 0, 0.5]], "relaxed_in": "r²SCAN", "starting_structure": "a calculated one, made by putting other elements into a structure from the Materials Project or the Crystallography Open Database and relaxing it with the learned potential PET-OMat"}, "values": {"unscreened_plasma_energy_of_free_electrons_eV": 2.32, "least_unscreened_plasma_energy_over_polarisations_eV": 1.93, "polarisation_of_plasmon_and_onset": "along c", "lowest_plasmon_eV": 15.95, "interband_onset_eV": null, "reflectance_percent": {"450 nm": 42, "550 nm": 55, "633 nm": 53, "650 nm": 53}, "permittivity_at_633_nm": {"ε1": 3.4, "ε2": 21}, "interband_ε2": {"0.5 eV": 44, "0.75 eV": 32, "1 eV": 25, "1.25 eV": 27, "1.5 eV": 23, "2 eV": 21, "3 eV": 12, "5 eV": 11}, "colour_CIELAB": {"L*": 78, "a*": -4, "b*": 11, "C*": 12}, "sunlight_absorbed_by_an_opaque_piece_percent": 47, "daylight_through_a_10_nm_film_percent": 23, "width_of_hyperbolic_range_eV": 0.0, "absorption_of_a_small_sphere_in_water_um2_per_um3": {"400 to 700 nm": 16, "700 to 1350 nm": 4.6}, "mean_interband_ε2_from_800_to_2500_nm": 29}, "ground_state": {"method": "r²SCAN", "program": "dft", "energy_above_hull_meV_per_atom": 0, "magnetic_order": "none"}, "notes_on_the_results": {"notes": ["The free electrons' plasma energy is 2.32 eV (1.9 across c and 3.0 along c). The plasmon is given for light polarised along c, where the crystal conducts best. That polarisation's ε₁ first rises through zero at 0.94 eV, but with an ε₂ of 29 that is too damped to count as a plasmon. The lowest zero that is sharp, or has little loss, is the plasmon at 15.95 eV.", "For light polarised along c, the ε₂ of the transitions between bands is already over 1 at 0.3 eV, the lowest energy that is looked at, so no onset is given. A clear window, in which it stays under 1 just above the plasmon, is looked for only where the plasmon lies under 5 eV.", "At 633 nm, by axis, ε is 5.5 + 21i across c and −0.69 + 22i along c. Depending on the polarisation, it reflects 51% across c and 56% along c, a contrast of 4 points by the unrounded values.", "The absorption of a small sphere of it in water has no strong, clear peak between 0.5 and 5 eV, but rises to 44 μm² per μm³ by 5 eV. The sphere's plasmon needs ε₁ near −3.5 and a small ε₂.", "From 4.61 eV to 5.17 eV, ε₁ is negative for one polarisation and positive for another, and that is the widest of several such stretches. But to count as hyperbolic it has to be larger in size than ε₂ in both, and no such range is 0.05 eV wide. Within that stretch it comes nearest at 4.72 eV, where ε is 0.90 + 11i across c and −0.74 + 11i along c."]}, "run_times": {"this_property": ["r²SCAN single point with independent-particle optics (16 atoms, 200 k-points, 258 bands, k·p interpolation between the k-points): 3.0 min on 4 vCPUs (AMD EPYC)."]}}